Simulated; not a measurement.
{"material": "amorphous In₄₈Ga₂₈Zn₂₄ oxide", "nominal_atomic_percent": {"Ga": 11.76, "In": 20.17, "O": 57.98, "Zn": 10.08}, "how_its_cells_were_made": "The learned potential PET-MAD-S 1.6 cooled 6 melts of about 100 atoms (starting temperature 3100 to 3500 K) at 69 to 230 K/ps, with its pressure corrected to DFT's, to 45% of their starting temperature, and then to 300 K in a few ps. VASP, in r²SCAN+rVV10 without spin, then relaxed each glass's atoms and volume at 0 K. Springs kept the hot anions from pairing. So fast a quench leaves more disorder than a real glass has, and the composition may really crystallise or unmix.", "cell": "Number 1 of 6. One cell's values scatter about the glass's.", "atoms_in_the_cell": {"Ga": 12, "In": 20, "O": 58, "Zn": 10}, "structure": {"method": "A learned potential's quench, last relaxed in r²SCAN+rVV10 by our DFT code.", "cubic_cell_side_angstrom": 10.767, "positions_angstrom": {"Ga": [[7.13, 1.14, 3.05], [1.16, 4.33, 3.55], [4.95, 4.67, 10.22], [6.24, 7.1, 4.77], [3.7, 8.49, 4.88], [10.15, 0.61, 7.65], [1.99, 0.64, 9.56], [9.77, 2.52, 1.97], [4.29, 4.62, 2.7], [1.92, 5.29, 8.73], [7.25, 4.36, 1.18], [6.92, 5.24, 7.85]], "In": [[3.71, 7.54, 10.69], [8.9, 5.57, 5.0], [3.58, 5.3, 5.85], [5.6, 9.37, 2.05], [4.54, 2.42, 7.56], [2.22, 3.34, 0.92], [1.14, 10.6, 5.12], [3.98, 1.34, 4.25], [7.26, 2.16, 9.06], [6.53, 10.31, 6.33], [1.42, 2.9, 6.74], [2.07, 10.34, 1.52], [9.23, 8.8, 6.19], [5.05, 1.74, 1.02], [5.23, 10.17, 9.5], [8.66, 10.71, 0.36], [0.12, 8.36, 0.05], [8.78, 1.76, 5.38], [7.35, 7.48, 9.88], [1.67, 8.4, 8.04]], "O": [[8.91, 8.88, 10.21], [6.89, 1.13, 4.88], [7.66, 10.14, 2.19], [10.73, 1.48, 5.94], [10.01, 6.86, 6.32], [2.01, 4.1, 5.12], [0.01, 9.63, 7.43], [2.4, 7.24, 4.28], [10.58, 6.93, 1.56], [2.27, 8.22, 1.22], [8.05, 6.11, 0.59], [5.33, 0.54, 2.83], [3.21, 5.6, 10.1], [2.33, 9.15, 6.16], [10.63, 10.02, 1.43], [6.74, 3.82, 10.22], [9.47, 1.84, 0.28], [1.43, 9.69, 9.8], [0.42, 4.35, 7.94], [6.95, 5.75, 6.06], [5.96, 0.86, 7.89], [2.59, 1.27, 5.96], [9.0, 4.19, 1.88], [5.67, 8.23, 0.28], [4.05, 3.02, 10.41], [2.45, 5.1, 2.32], [6.71, 2.67, 2.03], [5.62, 6.04, 8.97], [5.38, 5.12, 1.28], [4.66, 7.21, 5.99], [3.7, 8.53, 8.84], [0.68, 4.22, 10.54], [6.45, 8.86, 8.35], [9.14, 2.08, 8.3], [4.61, 10.15, 5.48], [4.7, 2.87, 5.51], [0.87, 1.57, 8.46], [5.06, 8.12, 3.57], [6.68, 0.68, 10.53], [10.37, 9.36, 4.51], [8.58, 0.02, 6.71], [7.29, 8.56, 5.5], [9.1, 1.32, 3.23], [2.18, 6.42, 7.15], [3.78, 2.81, 2.51], [8.25, 3.66, 5.0], [2.49, 10.66, 3.51], [3.16, 3.99, 7.67], [4.18, 10.48, 0.63], [8.33, 6.08, 8.6], [10.76, 5.65, 4.02], [5.02, 5.22, 4.25], [6.42, 3.51, 7.58], [1.88, 1.34, 0.46], [0.68, 6.92, 9.28], [7.69, 6.59, 3.65], [0.72, 2.89, 2.53], [3.57, 0.67, 8.64]], "Zn": [[10.06, 5.27, 0.59], [0.99, 6.73, 5.46], [10.47, 2.9, 9.5], [6.34, 3.83, 5.27], [10.12, 5.99, 8.1], [8.78, 6.89, 2.21], [3.44, 10.54, 6.96], [9.51, 10.06, 3.02], [5.06, 7.6, 7.79], [1.57, 6.97, 2.55]]}}, "density": {"method": "The volume that VASP's r²SCAN+rVV10 gave after the learned potential's quench.", "known_error": "It was 4% from the measured density (root mean square) in 45 oxide glasses and dense films.", "g_per_cm3": 6.27}, "thermal_conductivity": {"method": "Calculated by the harmonic theory of Allen and Feldman, in r²SCAN+rVV10 without spin, by our plane-wave PAW DFT code. That relaxed the cell's atoms again at its volume, to 0.003 eV/Å, and found its force constants by perturbation theory, at 500 eV and Γ. They were interpolated to 4×4×4 wavevectors, with the long-ranged forces of the Born charges. A mode's diffusivity sums its couplings to the others by the heat flux, and we gave that sum's delta function a Gaussian's standard deviation of 1 meV, which is four spacings of the lower half of the modes. The modes have Bose–Einstein statistics, and the structure is frozen at every temperature. Anharmonicity, the long free paths of sound waves, any electrons' heat and a film's interfaces are left out.", "known_error": "It usually reads low, and it failed its check on films. For about 55 bulk oxide glasses at room temperature, it gave a median 0.8 of the measured value, and 0.65 to 1.1 for eight in ten. About a quarter of those were measured as diffusivities, which we multiplied by our own heat capacities. For 19 oxide and nitride films the median was 0.8 too, but that range was 0.5 to 1.6, and it predicted the changes between one laboratory's films no better than assuming none. In–Zn and In–Ga–Zn oxides read 0.45 to 0.75, and no oxide of Hf or Zr could be checked. Other temperatures are nearly unchecked, and the cold values can be much lower still, as Si₃N₄'s was at 100 K.", "at_300_k_w_per_m_k": 0.802, "along_x_y_and_z_at_300_k_w_per_m_k": [0.919, 0.763, 0.725], "by_temperature_w_per_m_k": {"100 K": 0.459, "150 K": 0.6, "200 K": 0.695, "250 K": 0.759, "300 K": 0.802, "400 K": 0.855, "500 K": 0.883, "600 K": 0.899}}, "dielectric_response": {"method": "Perturbation theory in r²SCAN+rVV10 by our DFT code, on a shifted 2×2×2 mesh, with the ions' part from the harmonic modes at Γ. One soft mode can dominate that part in a cell.", "known_error": "These weren't themselves checked against measurements. In 356 oxide cells both constants were a median 2% above those of a method in VASP, whose static constant erred by about 25% against measured oxides. That one was 1.6 to 1.8 times too high for five of nine films with much La or Zr, and only 0.4 to 0.6 of the four highest measured constants, those of Nb₂O₅, SrTa₂O₆, LaLuO₃ and a bismuth borate.", "electronic_dielectric_constant": 4.26, "static_dielectric_constant": 17.8, "mean_born_charges_e": {"Ga": 2.98, "In": 3.25, "O": -2.1, "Zn": 2.08}}, "notes_on_the_results": {"remarks": ["1 of the 6 melts showed Bragg peaks at first, and ended amorphous only when cooled again, faster."]}, "run_times": ["r²SCAN+rVV10 relaxation, perturbation theory with a field and Allen–Feldman sums in our DFT code (100 atoms): 474 s on 16 vCPUs (AMD EPYC)."]}